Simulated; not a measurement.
{"formula": "CuPdPuO6", "space_group": "P-1", "property": "electric field gradients and quadrupole couplings", "method": {"name": "r²SCAN+U (U = 3 eV on Cu)", "program": "dft", "known_error": "In our tests on 74 crystals, none a known magnet or with a U, 83 quadrupole couplings lay typically 10% from the measured ones, but small ones can be far off, and in four salts with nearly degenerate d orbitals Fe's Mössbauer splittings were mostly 1.6 to 3 times too large."}, "notes": ["The gradients are for atoms at rest. Vzz is the tensor's principal value of largest size. A coupling is the size of eQVzz/h, for the isotope's tabulated quadrupole moment Q (Stone, IAEA, INDC(NDS)-0833, 2021). A site's number counts its element's sites in the structure's order.", "Spin–orbit coupling is left out, which can move the gradients at and beside Pu. In our tests it moved some heavy elements' by next to nothing, and Bi's in Bi₂Se₃ by over half.", "The gradients are those of the magnetic state, whose order, uneven filling of the orbitals or slight distortion can give a site a gradient or an asymmetry that the structure's symmetry forbids. Where it makes a site's atoms differ, the largest is given. An NQR line leaves out the hyperfine field of that order, which would split it.", "The remaining notes are on the crystal's structure and ground state.", "A partly filled 5f shell has several states in r²SCAN, and a calculation can end in one that is up to 0.1 eV per atom above the lowest, with another gap and another ranking of the magnetic orders. An order of the 5f electrons can distort a crystal far more here than it really does: in our tests it strained a cubic one by 3.5%.", "r²SCAN puts the filled 5f levels of plutonium too high and the empty ones too low, so the real gap may be much wider than r²SCAN's, as it was by 1.5 to 2 eV in our tests of three dioxides.", "r²SCAN+U can choose the wrong magnetic order, or give one to a crystal that really has none.", "Where Cu is beyond divalent, the gap and the moments can be false: r²SCAN with a U gave both to LaCuO₃, whose films are paramagnetic metals (Wang et al., arXiv:2504.07369, 2025)."], "caution": "Some of these results are doubtful; see the notes after them.", "values": {"sites": {"Cu1": {"Vzz_1e21_V_per_m2": -15.8, "asymmetry": 0.1, "Vzz_axis": "at 87° to its shortest bond (to O)", "isotope": "63Cu", "quadrupole_coupling_size_MHz": 83.8, "highest_NQR_line_MHz": 42.0}, "Cu2": {"Vzz_1e21_V_per_m2": -15.6, "asymmetry": 0.1, "Vzz_axis": "at 89° to its shortest bond (to O)", "isotope": "63Cu", "quadrupole_coupling_size_MHz": 83.2, "highest_NQR_line_MHz": 41.7}, "Pd": {"Vzz_1e21_V_per_m2": null}, "Pu": {"Vzz_1e21_V_per_m2": null}, "O1": {"Vzz_1e21_V_per_m2": 7.87, "asymmetry": 0.96, "isotope": "17O", "quadrupole_coupling_size_MHz": 4.87, "highest_NQR_line_MHz": 1.3}, "O2": {"Vzz_1e21_V_per_m2": 10.1, "asymmetry": 0.92, "isotope": "17O", "quadrupole_coupling_size_MHz": 6.26, "highest_NQR_line_MHz": 1.68}, "O3": {"Vzz_1e21_V_per_m2": -14.0, "asymmetry": 0.97, "isotope": "17O", "quadrupole_coupling_size_MHz": 8.68, "highest_NQR_line_MHz": 2.3}, "O4": {"Vzz_1e21_V_per_m2": 10.5, "asymmetry": 0.83, "isotope": "17O", "quadrupole_coupling_size_MHz": 6.49, "highest_NQR_line_MHz": 1.76}, "O5": {"Vzz_1e21_V_per_m2": 13.9, "asymmetry": 0.96, "isotope": "17O", "quadrupole_coupling_size_MHz": 8.63, "highest_NQR_line_MHz": 2.3}, "O6": {"Vzz_1e21_V_per_m2": 7.86, "asymmetry": 0.95, "isotope": "17O", "quadrupole_coupling_size_MHz": 4.86, "highest_NQR_line_MHz": 1.3}}}, "structure": {"cell": {"a": 5.011, "b": 5.332, "c": 9.083, "alpha": 89.14, "beta": 87.87, "gamma": 62.03}, "sites": [["Cu", "1a", 0, 0, 0], ["Cu", "1b", 0, 0, 0.5], ["Pd", "2i", 0.3688, 0.2631, 0.2499], ["Pu", "2i", 0.3057, 0.3883, 0.7498], ["O", "2i", 0.0225, 0.5917, 0.363], ["O", "2i", 0.0364, 0.2854, 0.1233], ["O", "2i", 0.3034, 0.0357, 0.871], ["O", "2i", 0.3228, 0.7142, 0.623], ["O", "2i", 0.34, 0.9657, 0.3713], ["O", "2i", 0.3864, 0.5917, 0.1373]], "relaxed_in": "r²SCAN+U (U = 3 eV on Cu)", "starting_structure": "a calculated one from the Alexandria database"}, "ground_state": {"method": "r²SCAN+U", "program": "dft", "energy_above_hull_meV_per_atom": 108, "magnetic_order": "ferrimagnetic", "kind_of_order_is_decided_in_this_method": false}, "notes_on_the_results": {"notes": ["In 10²¹ V/m², Vzz comes out as −5.55 (asymmetry 0.13) at Pd. That isn't given as a value, since it's what is left of large parts that cancel, on which our codes have disagreed.", "In 10²¹ V/m², Vzz comes out as −42.4 (asymmetry 0.85) at Pu. That isn't given as a value, since the f shell may be partly filled, and this calculation can't be relied on for which of its orbitals are filled.", "By Löwdin's projections, Cu1's d orbitals hold 9.25 electrons, and dxy + dx²−y² − (dxz + dyz)/2 − dz² is −0.64, with z along the axis of Vzz; Cu2's d orbitals hold 9.25 electrons, and dxy + dx²−y² − (dxz + dyz)/2 − dz² is −0.64, with z along the axis of Vzz. These counts move charge from anions to cations, so they compare only between sites with like neighbours, and to about 0.03 electron. A positive imbalance makes Vzz more positive, but uneven p orbitals, which aren't counted, often outweigh it.", "Where the asymmetry is near 1, Vzz's sign and axis say little.", "The remaining notes are on the crystal's structure and ground state.", "The crystal's structure is within 0.1 Å of space group C2/c.", "The crystal's relaxation began in space group P-31c with 18 atoms in the primitive cell, and didn't keep that symmetry.", "The ground state's moments on plutonium are the spins alone, without the orbital moments that spin–orbit coupling brings. The real moments on plutonium, and their order, may be quite different, or they may vanish.", "The magnetic order is undecided, since a start with parallel spins from this structure ends lower.", "Against the structure on which the magnetic orders were first compared, the lowest one's relaxation strains the crystal by up to 3.9% and shifts atoms by up to 0.28 Å.", "Relaxed from the crystal's structure, a start with parallel spins ends as low or lower, so the magnetic order is in doubt.", "The electrons with a U may settle in several states, and this is the lowest that a search found in this cell."]}, "run_times": {"this_property": ["r²SCAN+U single point with electric field gradients (36 atoms, 120 k-points, spin-polarised): 11 min on 16 vCPUs (Intel Xeon).", "r²SCAN+U single point (36 atoms, 120 k-points, spin-polarised): 12 min on 16 vCPUs (Intel Xeon).", "Together these used 6.1 vCPU-hours."]}}